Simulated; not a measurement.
{"formula": "GdFeO3", "space_group": "Pnma", "property": "the electronic and static permittivities, Born charges and optical vibrations at Γ", "method": {"name": "the dielectric response, starting from the crystal as relaxed in r²SCAN+D4", "program": "our DFT code", "run_in": "r²SCAN+D4, with HSE06's ε∞", "as_run": ["Our DFT code calculated the vibrations at Γ and the Born charges in r²SCAN+D4, from the forces and the Berry phases with atoms moved, for the relaxed crystal, in its magnetic order and averaged over that order's domains. Perturbation theory here doesn't take that functional with spin, so the electronic permittivity is HSE06's, on the same structure. In our tests HSE06's electronic permittivity was 5% below the measured one in MnO, and 7 to 25% below PBEsol+U's in four oxides."], "by_quantity": ["birefringence: HSE06, on the structure from r²SCAN+D4, of the electrons alone, at long wavelengths; in size", "electronic permittivity: HSE06, on the structure from r²SCAN+D4", "refractive index: HSE06, on the structure from r²SCAN+D4, of the electrons alone, at long wavelengths"], "in_general": "Perturbation theory gives the electronic permittivity and, except in most magnets, the Born charges. Where it can't take the ground state's functional, another stands in. Harmonic vibrations give the ions' part. Against measurements, r²SCAN's electronic permittivity was typically 5% off (HSE06's 2%), at worst 31% high or 66% low, and the top frequency 3%. Across 120 crystals, r²SCAN's static permittivity was typically 4% off below 20, and 21% above. Our DFT code gives the electrons' response and force constants. A repeat uses VASP. Our own scripts take slopes where runs give only forces or Berry phases, impose symmetry and sum rules, find the modes, and apply Gonze and Lee's formulas."}, "notes": ["Our DFT code calculated the vibrations at Γ and the Born charges in r²SCAN+D4, from the forces and the Berry phases with atoms moved, for the relaxed crystal, in its magnetic order and averaged over that order's domains. Perturbation theory here doesn't take that functional with spin, so the electronic permittivity is HSE06's, on the same structure. In our tests HSE06's electronic permittivity was 5% below the measured one in MnO, and 7 to 25% below PBEsol+U's in four oxides."], "structure": {"cell": {"a": 5.605, "b": 7.64, "c": 5.321}, "sites": [["Gd", "4c", 0.065, 0.25, 0.4831], ["Fe", "4a", 0, 0, 0], ["O", "4c", 0.4668, 0.25, 0.6026], ["O", "8d", 0.1984, 0.5532, 0.6965]], "relaxed_in": "r²SCAN+D4", "starting_structure": "a measured one from the Crystallography Open Database"}, "values": {"electronic_permittivity": "5.11 (in HSE06, on the structure from r²SCAN+D4)", "static_permittivity": 30.1, "refractive_index": "2.261 (in HSE06, on the structure from r²SCAN+D4)", "birefringence": "0.04 (in HSE06, on the structure from r²SCAN+D4)", "lowest_optical_vibration_at_Γ_in_cm⁻¹": "82 (in r²SCAN+D4)", "highest_vibration_at_Γ_without_the_longitudinal_shift_in_cm⁻¹": "631 (in r²SCAN+D4)", "highest_vibration_at_Γ_with_the_longitudinal_shift_in_cm⁻¹": 671}, "notes_on_the_results": {"notes": ["Electronic permittivity ε∞, with the ions held: 5.20 along a, 5.02 along b and 5.12 along c, with a mean of 5.11. Well below the gap and above the vibrations, the mean gives a refractive index of 2.261, and the birefringence is 0.040.", "Born charges in e, as means over directions: Gd +4.01, Fe +4.35, O1 −2.80 (principal values −3.47, −2.88 and −2.05), O2 −2.78 (principal values −3.58, −2.48 and −2.28).", "Static permittivity, with the ions free and the cell held: 29.4 along a, 29.6 along b and 31.4 along c, with a mean of 30.1. Of the 25.0 that the ions add to the mean, 4.59 comes from the vibration at 233 cm⁻¹ (kinetic energy 60% Fe and 38% O), 4.23 from that at 231 cm⁻¹ (59% O and 37% Fe) and 2.97 from that at 163 cm⁻¹ (50% O, 37% Fe and 13% Gd). The lowest vibration that adds 0.1 or more is at 106 cm⁻¹ (78% Gd and 19% Fe), and adds 0.15. The polar vibrations' mean frequency, weighted by what each adds and taken over inverse squares, is 225 cm⁻¹.", "Optical vibrations at Γ, without the longitudinal shift, run from 82 to 631 cm⁻¹, and number 57. The lowest one's kinetic energy is 84% Gd, and the highest one's 100% O. With the field that a long polar wave brings, the highest frequency in any direction is 671 cm⁻¹, and that vibration's kinetic energy is 80% O and 15% Fe.", "For comparison, the crystal was relaxed again and calculated wholly in PBEsol, with a U of 3.5 eV on Fe, without dispersion forces. Its volume there is 0.1% smaller. That gives a mean electronic permittivity of 6.77 and a static one of 29.6, with the lowest vibration at 79 cm⁻¹."]}, "run_times": {"this_calculation": ["Our DFT code, r²SCAN+D4 finite-difference Γ-point phonons with their ground state (20 atoms, 72 k-points, spin-polarised): 16 min on 16 vCPUs (AMD EPYC).", "Our DFT code, r²SCAN+D4 single point with Berry-phase polarisation, 31 runs (20 atoms, 120 k-points, spin-polarised): 83 s to 4.0 min each on 16 vCPUs, summing to 71 min.", "Our DFT code, HSE06 single point (20 atoms, 24 k-points, spin-polarised): 3.4 min on 16 vCPUs (Intel Xeon).", "Our DFT code, HSE06 DFPT permittivity and Born charges with their ground state (20 atoms, 24 k-points, spin-polarised): 9.1 min on 32 vCPUs (AMD EPYC).", "Our DFT code, PBEsol+U single point (20 atoms, 36 k-points, spin-polarised): 27 s on 4 vCPUs (AMD EPYC).", "Our DFT code, PBEsol+U single point (20 atoms, 180 k-points, spin-polarised): 37 s on 16 vCPUs (AMD EPYC).", "Our DFT code, PBEsol+U relaxation (20 atoms, 36 k-points, spin-polarised, 7 steps): 39 s on 16 vCPUs (AMD EPYC).", "Our DFT code, PBEsol+U single point with band energies, 2 runs (20 atoms, 180 k-points, spin-polarised): 50 s (bands at 5 k-points) and 77 s (bands at 102 k-points) on 16 vCPUs (AMD EPYC).", "Our DFT code, PBEsol+U DFPT Γ-point phonons, permittivity and Born charges with their ground state (20 atoms, 72 k-points, 288-point k-mesh for the field's response in a reduced basis, spin-polarised): 37 min on 16 vCPUs (AMD EPYC).", "Together these used 40 vCPU-hours."]}}